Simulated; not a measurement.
{"formula": "Ti3MoN4", "space_group": "Pm-3m", "property": "surface energy and work function", "of": {"face": "(3 1 0)", "terminations": ["Ti2N2, with TiMoN2 at 0.67 Å beneath it as cut", "TiMoN2, with Ti2N2 at 0.67 Å beneath it as cut"]}, "method": {"name": "r²SCAN on a slab", "program": "dft", "known_error": "In our r²SCAN tests, work functions were 0.2 eV too low on average and up to 0.7 (37 faces of 16 crystals), and five elements' mean surface energies within 21% of measurement; compounds' are untested."}, "notes": ["The surface stress is rough: in our test on one face of a metal, it went from 0.8 to 1.9 N/m with the mesh and the thickness.", "The cut breaks 24.5 Ti–Mo (3.01 Å), 24.5 Ti–Ti (3.01 Å), 21.0 Ti–N (2.13 Å) and 7.0 Mo–N (2.13 Å) bonds per nm², for the two new faces together.", "The slab's two sides differ, so its energy and stress are their means, and any pair of numbers is in the order of the terminations.", "The slab is bare and stoichiometric. A learned potential (PET-OMat) chose its cut and starting positions, from which r²SCAN relaxed it, with its middle held. A reconstruction may have been missed, and no other thickness was tried."], "caution": "Some of these results are doubtful; see the notes after them.", "values": {"mean_surface_energy_J_per_m2": 1.7, "work_function_eV": [2.92, 3.47], "mean_tensile_surface_stress_averaged_over_directions_N_per_m": 2.2, "outer_atoms_move_out_from_slab_middle_A": [{"Ti": -0.19, "N": 0.01}, {"Ti": -0.22, "N": -0.07, "Mo": -0.24}]}, "structure": {"cell": {"a": 4.254}, "sites": [["Ti", "3c", 0, 0.5, 0.5], ["Mo", "1a", 0, 0, 0], ["N", "1b", 0.5, 0.5, 0.5], ["N", "3d", 0.5, 0, 0]], "relaxed_in": "r²SCAN", "starting_structure": "an ordered model of a disordered alloy, made by putting other elements into a structure from the Materials Project or the Crystallography Open Database and relaxing it with the learned potential PET-OMat", "slab": {"atoms": 64, "thickness_A": 10.8, "surface_cell": {"a": 4.25, "b": 13.45, "gamma": 90.0}}}, "ground_state": {"method": "r²SCAN", "program": "dft", "energy_above_hull_meV_per_atom": 95, "magnetic_order": "none"}, "notes_on_the_results": {"notes": ["Relaxed in a learned potential, the crystal itself gains a little by distorting, which may have lowered this surface energy by up to 0.14 J/m².", "Another cut of this face gives 1.73 J/m², as the mean of its two sides."]}, "run_times": {"this_property": ["The learned potential PET-OMat, first guess at the structure, which DFT may not use (8 atoms): 8 s on 4 vCPUs (AMD EPYC).", "The learned potential PET-OMat, screening and relaxations of candidate slabs, 4 runs (at most 112 atoms): from 24 s (1 face) to 44 s (7 faces) on 16 vCPUs (Intel Xeon), summing to 2.2 min.", "r²SCAN relaxation in a fixed cell, 5 runs (cell with vacuum): from 46 s (32 atoms, 54 k-points, 6 steps) to 1.9 min (64 atoms, 27 k-points, 7 steps) on 16 vCPUs (AMD EPYC), summing to 7.0 min.", "r²SCAN single point, 5 runs (cell with vacuum): from 45 s (32 atoms, 117 k-points) to 1.9 min (64 atoms, 65 k-points) on 16 vCPUs, summing to 6.9 min.", "r²SCAN single point, 3 runs (8 atoms): from 30 s (2,574 k-points) to 32 s (2,730 k-points) on 4 vCPUs (AMD EPYC), summing to 93 s.", "Together these used 4.4 vCPU-hours.", "These runs were for 5 cuts of its faces together."]}}